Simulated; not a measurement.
{"formula": "Sc2S3", "space_group": "Fddd", "property": "core-level binding energy in X-ray photoemission", "of": {"line": "Sc 2p3/2"}, "method": {"name": "HSE06 without the valence electrons' spin–orbit coupling, with a core electron taken out of one atom in a supercell of 60 atoms, and the valence electrons relaxed (ΔSCF)", "program": "dft", "known_error": "In our tests without moments, this calculation in HSE06 missed 25 measured lines of B to Ti by 0.45 eV on average, mostly on the low side."}, "notes": ["The hole leaves the supercell charged. The DFT code adds 0.27 eV for its periodic images, with the electrons' permittivity of 7.0 to 7.2 that it gives in r²SCAN.", "Counted from the valence band's top, an energy tells as much of that top as of the atom's charge, and a spectrum that is counted from the Fermi level would lie higher.", "The sites of Sc are numbered as the structure lists them, and a value without a site is the mean over its atoms.", "The energies are the calculation's own, with no measured line to set their scale. In the supercell, the DFT code's search for a lower state of the electrons was off. Satellites, vibrations and surfaces are left out.", "The remaining notes are on the crystal's structure and ground state.", "The gap in r²SCAN is typically 20 to 30% too narrow, by our tests."], "structure": {"origin_choice": 2, "cell": {"a": 7.414, "b": 10.418, "c": 22.121}, "sites": [["Sc", "16g", 0.125, 0.125, 0.0414], ["Sc", "16g", 0.125, 0.125, 0.3775], ["S", "16e", 0.3654, 0.125, 0.125], ["S", "32h", 0.1166, 0.3702, 0.2056]], "relaxed_in": "r²SCAN", "starting_structure": "a calculated one from the Materials Project"}, "values": {"binding_energy_from_the_valence_band_top_eV": 399.12, "binding_energy_from_the_valence_band_top_by_site_eV": {"Sc1": 399.0, "Sc2": 399.25}, "counted_from": "the valence band's top"}, "ground_state": {"method": "r²SCAN", "program": "dft", "energy_above_hull_meV_per_atom": 0, "magnetic_order": "none"}, "notes_on_the_results": {"notes": ["The same calculation in plain r²SCAN gives a mean of 401.71 eV. Part of that difference is the core's own, and alike in all of the element's crystals."]}, "run_times": {"this_property": ["HSE06 single point (20 atoms, 24 k-points): 25 s on 16 vCPUs (AMD EPYC).", "r²SCAN DFPT permittivity and Born charges with their ground state (20 atoms, 48 k-points, further k-points of its own for the field's response): 64 s on 16 vCPUs (AMD EPYC).", "pydefect, image-charge correction: 2 s on 4 vCPUs (AMD EPYC).", "HSE06 ΔSCF core-level binding energy from a ground state and a spin-polarised core-hole run, 2 runs (60 atoms, 2×2×2 k-mesh): 37 to 58 min each on 32 vCPUs (Intel Xeon).", "r²SCAN single point (20 atoms, 24 k-points): 10 s on 4 vCPUs (AMD EPYC).", "r²SCAN ΔSCF core-level binding energy from a ground state and a spin-polarised core-hole run, 2 runs (60 atoms, 2×2×2 k-mesh): 94 s to 1.7 min each on 16 vCPUs (AMD EPYC).", "Together these used 52 vCPU-hours."]}}